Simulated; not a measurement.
{"formula": "La6O8Se", "space_group": "R-3", "property": "effective masses", "method": {"name": "r²SCAN without spin–orbit coupling or phonons, as the bare bands' conductivity masses, averaged over each edge's carriers at 300 K", "program": "The DFT code and BoltzTraP2 26.3.1", "known_error": "We have no test on bands as narrow as its holes', whose masses depend strongly on the functional, and whose real carriers often hop as small polarons, while in our tests the electrons' masses of 12 semiconductors were 8% off HSE06's."}, "notes": ["A carrier's mass is the harmonic mean over directions.", "The distance to the next band is the least at one k-point, among the states within 0.1 eV of the edge.", "Coordinates of k are in the reciprocal axes of the conventional cell.", "The remaining notes are on the crystal's structure and ground state.", "The gap in r²SCAN is typically 20 to 30% too narrow, by our tests."], "structure": {"cell": {"a": 6.942, "c": 19.71}, "sites": [["La", "18f", 0.0095, 0.3195, 0.2445], ["O", "6c", 0, 0, 0.3167], ["O", "18f", 0.0057, 0.3471, 0.7885], ["Se", "3a", 0, 0, 0]], "relaxed_in": "r²SCAN", "starting_structure": "a calculated one from the Alexandria database"}, "values": {"electron_mass_mₑ": 1.3, "electron_masses_by_direction_mₑ": {"in the ab plane": 1.1, "along c": 2.1}, "electron_density_of_states_mass_mₑ": 1.9, "effective_density_of_conduction_states_at_300_K_per_cm3": 6.8e+19, "conduction_bottom_at": "near k = (0, 0, 0.98)", "distance_to_the_next_conduction_band_eV": 0.06, "hole_mass_mₑ": 3.3, "hole_masses_by_direction_mₑ": {"in the ab plane": 3.9, "along c": 2.6}, "hole_density_of_states_mass_mₑ": 7.7, "effective_density_of_valence_states_at_300_K_per_cm3": 5.3e+20, "valence_top_at": "zone-boundary point k = (0, 0.5, 1)", "distance_to_the_next_valence_band_eV": 0.06}, "ground_state": {"method": "r²SCAN", "program": "dft", "energy_above_hull_meV_per_atom": 78, "magnetic_order": "none"}, "run_times": {"this_property": ["r²SCAN single point with band energies, 2 runs (15 atoms, 50 k-points): 10 s (bands at 1 k-point) and 22 s (bands at 40 k-points) on 4 vCPUs (AMD EPYC).", "r²SCAN single point with band energies, 4 runs (15 atoms, 50 k-points): from 16 s (bands at 290 k-points) to 26 s (bands at 320 k-points) on 16 vCPUs (AMD EPYC), summing to 88 s.", "BoltzTraP2, band interpolation and Boltzmann transport (15 atoms, 7 bands, 551 irreducible k-points): 10 s on 4 vCPUs (AMD EPYC).", "Together these used 26 vCPU-minutes."]}}